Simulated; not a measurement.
{"formula": "Ba3Au2Ge2", "space_group": "Immm", "property": "plasma frequency and Fermi velocity", "method": {"name": "r²SCAN", "program": "The DFT code and BoltzTraP2 26.3.1", "known_error": "In our tests on 28 metals, its plasma frequencies missed the measured ones by 13% in the median and were mostly too high, most of all in the magnets Fe and FeSn, at 1.7 and 2.6 times the measured."}, "notes": ["BoltzTraP2 interpolated the bands from 1163 irreducible k-points. The sums over the Fermi surface are at 300 K, without spin–orbit coupling. The plasma frequency is Drude's, unscreened. All electrons are taken to have one mean free path λ, which isn't calculated. Correlations that make electrons heavier are left out."], "structure": {"cell": {"a": 4.582, "b": 4.696, "c": 20.677}, "sites": [["Ba", "2a", 0, 0, 0], ["Ba", "4j", 0.5, 0, 0.3202], ["Au", "4j", 0.5, 0, 0.1408], ["Ge", "4i", 0, 0, 0.4424]], "relaxed_in": "r²SCAN", "starting_structure": "a calculated one from the Alexandria database"}, "values": {"plasma_frequency_eV": 2.34, "rms_fermi_velocity_1e5_m_per_s": 3.56, "resistivity_times_mean_free_path_1e-16_ohm_m2": 34.6, "lowest_plasma_frequency_eV": 2.0, "highest_plasma_frequency_eV": 2.73, "resistivity_times_mean_free_path_along_best_axis_1e-16_ohm_m2": 26.7, "resistivity_times_mean_free_path_along_worst_axis_1e-16_ohm_m2": 45.6}, "ground_state": {"method": "r²SCAN", "program": "dft", "energy_above_hull_meV_per_atom": 83, "magnetic_order": "none"}, "notes_on_the_results": {"notes": ["The plasma frequency is 2.73 eV along b, 2.24 along c and 2.00 along a, with a root mean square of 2.34. On their own k-mesh, these sums have 0.53 states per eV and atom at the Fermi level.", "The resistivity times λ is 26.7 × 10⁻¹⁶ Ω m² along b, 36.4 along c and 45.6 along a, with a harmonic mean of 34.6."]}, "run_times": {"this_property": ["r²SCAN single point with band energies (7 atoms, 200 k-points, bands at 73 k-points): 45 s on 4 vCPUs (Intel Xeon).", "r²SCAN single point with band energies, 6 runs (7 atoms, 200 k-points): from 9 s (bands at 320 k-points) to 24 s (bands at 1,163 k-points) on 16 vCPUs (AMD EPYC), summing to 96 s.", "BoltzTraP2, band interpolation and Boltzmann transport, 4 runs (7 atoms, 5 bands): from 3 s (73 irreducible k-points) to 9 s (1,163 irreducible k-points) on 4 vCPUs (AMD EPYC), summing to 20 s.", "Together these used 30 vCPU-minutes."]}}